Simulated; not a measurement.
{"formula": "Ca6As2PS", "space_group": "P2_1/c", "property": "band gap", "method": {"name": "HSE06, without phonons or spin–orbit coupling", "program": "dft", "known_error": "In our tests HSE06 left no gap in two magnets that are measured to have one of about 1 eV or more."}, "notes": ["The calculation keeps the crystal's symmetry, so it could miss a gap that needs orbitals or charges to order, or atoms to pair."], "caution": "The crystal's structure or ground state is in some doubt; see the notes after the results.", "values": {"band_gap_eV": 0.0}, "structure": {"cell": {"a": 6.965, "b": 7.724, "c": 12.263, "beta": 124.3}, "sites": [["Ca", "4e", 0.0998, 0.0635, 0.2491], ["Ca", "4e", 0.25, 0.6899, 0.0717], ["Ca", "4e", 0.3932, 0.1854, 0.073], ["As", "4e", 0.2878, 0.0935, 0.7482], ["P", "2a", 0, 0, 0], ["S", "2d", 0.5, 0, 0.5]], "relaxed_in": "r²SCAN+rVV10", "starting_structure": "a calculated one from the Alexandria database"}, "ground_state": {"method": "r²SCAN+rVV10", "program": "dft", "energy_above_hull_meV_per_atom": 110, "band_gap_eV": 0.0, "magnetic_order": "ferromagnetic", "kind_of_order_is_decided_in_this_method": false}, "notes_on_the_results": {"notes": ["The valence and conduction bands overlap, by at least 0.17 eV.", "It isn't counted as a half-metal in HSE06: the minority spin has a gap of 1.80 eV, but the Fermi level lies at or beyond its upper edge.", "The remaining notes are on the crystal's structure and ground state.", "DFT often gives a metal weak moments that the real one lacks, so this one's may not be real.", "The ground state's bands, in r²SCAN+rVV10, touch or overlap only slightly, and that functional can close a real gap."]}, "run_times": {"this_property": ["HSE06 single point with band energies (20 atoms, 36 k-points, bands at 12 k-points, spin-polarised): 2.0 min on 32 vCPUs (Intel Xeon)."]}}